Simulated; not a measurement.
{"formula": "MgGa2I8", "space_group": "C2/m", "property": "refractive index and optical absorption", "method": {"name": "r²SCAN+rVV10 by independent particles, moved to HSE06's gap, without excitons, local fields, phonons or spin–orbit coupling", "program": "dft", "known_error": "In our tests on 54 crystals with direct gaps over 1.2 eV, it missed the refractive index measured below the gap by 3% on average, while Abbe numbers were about a quarter too high, and absorption near the edge was often only half the measured."}, "notes": ["Local fields would lower the index and the absorption most for light polarised perpendicular to its chains. If p, d or f levels of I form a band edge, spin–orbit coupling mixes them, which can brighten a weak or forbidden transition, though not one that parity forbids, and can shrink the spread between polarisations.", "The onsets share the error of HSE06's gap. In our tests on 31 oxides and halides of Zn, Cd, Ga, In, Ge, Sn or Sb, HSE06's gap was nearly always narrower than the measured one, by 0.55 eV on average.", "Coordinates of k are in the reciprocal axes of the conventional cell.", "The remaining notes are on the crystal's structure and ground state.", "The gap of a halide in r²SCAN+rVV10 is typically 25 to 35% too narrow, by our tests.", "With spin–orbit coupling a gap in r²SCAN+rVV10 is usually too narrow, so it needn't be nearer the real one than the gap without."], "caution": "Some of these results are doubtful; see the notes after them.", "structure": {"cell": {"a": 14.522, "b": 8.681, "c": 6.84, "beta": 91.89}, "sites": [["Mg", "2a", 0, 0, 0], ["Ga", "4i", 0.1743, 0, 0.6172], ["I", "4i", 0.1755, 0, 0.2423], ["I", "4i", 0.3397, 0, 0.7384], ["I", "8j", 0.0831, 0.2309, 0.7559]], "relaxed_in": "r²SCAN+rVV10", "starting_structure": "a calculated one from the Open Quantum Materials Database"}, "values": {"refractive_index_at_long_wavelengths": 2.08, "electronic_permittivity": 4.33, "refractive_index_at_589_nm": 2.17, "refractive_index_at_589_nm_by_polarisation": {"along b": 2.11, "at 23° from a": 2.19, "at 21° from c": 2.22}, "birefringence_at_long_wavelengths": 0.095, "birefringence_at_589_nm": 0.114, "abbe_number": 15, "onset_of_direct_absorption_at_1_per_μm_eV": 2.97, "onset_above_band_gap_eV": 0.19, "onset_of_direct_absorption_at_10_per_μm_eV": 3.89, "direct_absorption_at_589_nm_per_μm": 0, "efficiency_of_an_ideal_solar_cell_0.5_μm_thick_by_direct_absorption_percent": 4.7}, "ground_state": {"method": "r²SCAN+rVV10", "program": "dft", "energy_above_hull_meV_per_atom": 6, "magnetic_order": "none"}, "notes_on_the_results": {"notes": ["Every transition is moved up by 0.64 eV, which makes the least direct gap 2.87 eV, as in HSE06. The band gap in HSE06 is 2.78 eV, and without phonons nothing is absorbed between the two.", "The transition across r²SCAN+rVV10's least direct gap, at a point near k = (0.02, 0, 0.42), is weak: its Kane energy 2|p|²/m is 0.22 eV, as a mean over polarisations. The first transition at that point whose mean Kane energy is 1 eV or more lies 1.33 eV higher.", "Some polarisation reaches 1 per μm at 2.89 eV, and at 3.09 eV all of them do, a spread of 0.20 eV. The first polarisation lies along b and the last at 26° from a, 90° apart.", "Up to 10 eV, the mean ε₂, smoothed by 0.1 eV, has a peak of 7.4 at 8.0 eV.", "Sunlight (AM1.5G) offers 3.3 mA/cm² above the band gap of 2.78 eV, of which a film 500 nm thick on a mirror, with no reflection at its front, absorbs 2.1 by direct transitions. With only the radiative loss of a perfect absorber with that gap, a film's efficiency would be 4.7%.", "Spin–orbit coupling, which is left out, narrows the least direct gap by 0.30 eV, and may move the onsets by as much. The Abbe number would be lower, with the edge so near to blue light. A solar cell's efficiency could be far from this one.", "The remaining notes are on the crystal's structure and ground state.", "The crystal's relaxation moved far from the starting structure."]}, "run_times": {"this_property": ["HSE06 single point with band energies (11 atoms, 36 k-points, bands at 6 k-points): 35 s on 16 vCPUs (Intel Xeon).", "r²SCAN+rVV10 single point with independent-particle optics (11 atoms, 48 k-points, 159 bands, k·p interpolation between the k-points): 68 s on 4 vCPUs (Intel Xeon).", "r²SCAN+rVV10 single point with independent-particle optics (11 atoms, 48 k-points, 1 k-point for the optics, 24 empty bands): 36 s on 4 vCPUs (Intel Xeon).", "Together these used 16 vCPU-minutes."]}}